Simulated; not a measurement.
{"formula": "BaAuCrTe3", "space_group": "P2_1/m", "property": "relaxed structure and formation energy", "method": {"name": "r²SCAN+rVV10", "program": "dft"}, "notes": ["A learned potential took the relaxation's first steps, and DFT finished it. No distortion of lower symmetry was looked for, except any that an order of spins or orbitals brings, so the crystal may be unstable against one.", "The values with spin–orbit coupling rest on a further run, with no atom moved and the spins started along c. All the others leave it out.", "The hull is built from a list of measured and predicted phases of these elements, in the same method. Most of those were relaxed by a learned potential and then loosely by DFT, which in a few left the potential's cell as it was.", "In our tests the cohesive energies of 22 transition metals missed by 0.4 eV per atom on average, and a compound carries its elements' errors in proportion.", "A label such as Te1 counts that element's sites, in the structure's order.", "The formation energy is relative to bcc Ba, fcc Au, antiferromagnetic bcc Cr and trigonal Te.", "Our list of phases has no other structure of this formula, so none was compared.", "Its gap is called direct or indirect in the zone of the magnetic cell, which is twice as large as the crystal's primitive cell and folds its bands.", "r²SCAN+rVV10 can choose the wrong magnetic order, or give one to a crystal that really has none."], "caution": "Some of these results are doubtful; see the notes after them.", "values": {"formation_energy_eV_per_atom": -0.851, "energy_above_hull_meV_per_atom": 58, "cohesive_energy_eV_per_atom": 3.73, "band_gap_eV": 0.08, "gap_is_direct": false, "least_direct_gap_eV": 0.1, "density_g_per_cm3": 7.4, "volume_Å3_per_atom": 28.77, "magnetic_order": "antiferromagnetic", "kind_of_order_is_decided_in_this_method": false, "net_moment_μB_per_formula_unit": 0.0, "formation_energy_with_spin_orbit_eV_per_atom": -0.842, "band_gap_with_spin_orbit_eV": 0.0, "dimensions_of_bonding": 3, "is_polar": false, "nearest_neighbours_Å": {"Cr–Te": 2.73, "Au–Te": 2.78, "Ba–Te": 3.48}, "neighbours": {"Ba": "8 Te at 3.48 to 4.14 Å and 3 Au (1 at 3.55 and 2 at 3.64 Å) [1 more Te at 4.74 Å]", "Au": "4 Te (1 at 2.78, 2 at 2.85 and 1 at 2.94 Å), 2 Au at 2.83 Å and 3 Ba (1 at 3.55 and 2 at 3.64 Å)", "Cr": "6 Te at 2.73 to 2.84 Å [CrTe₆ octahedron, angles 80 to 101°]", "Te1": "1 Au at 2.78 Å, 2 Cr at 2.84 Å and 3 Ba (2 at 3.49 and 1 at 3.87 Å)", "Te2": "3 Cr (1 at 2.73 and 2 at 2.80 Å) and 2 Ba at 3.48 Å", "Te3": "1 Cr at 2.81 Å, 3 Au (2 at 2.85 and 1 at 2.94 Å) and 3 Ba (2 at 3.50 and 1 at 4.14 Å)"}, "shortest_distances_of_other_pairs_Å": {"Au–Cr": 3.68}, "lowest_mixture_of_other_formulas": [{"formula": "AuCr2Te4", "space_group": "Fd-3m", "share_of_atoms": 0.583, "formation_energy_eV_per_atom": -0.35, "structure_is_by_analogy": true}, {"formula": "BaTe", "space_group": "Fm-3m", "share_of_atoms": 0.333, "formation_energy_eV_per_atom": -2.114, "structure_is_from": "the Materials Project"}, {"formula": "Au", "share_of_atoms": 0.083}], "energy_above_that_mixture_meV_per_atom": 58}, "structure": {"cell": {"a": 8.32, "b": 4.314, "c": 9.937, "beta": 104.52}, "sites": [["Ba", "2e", 0.2059, 0.25, 0.2767], ["Au", "2e", 0.0689, 0.25, 0.5876], ["Cr", "2e", 0.6671, 0.25, 0.147], ["Te", "2e", 0.1197, 0.25, 0.8751], ["Te", "2e", 0.5507, 0.25, 0.8644], ["Te", "2e", 0.7158, 0.25, 0.4375]], "relaxed_in": "r²SCAN+rVV10", "before_relaxation": {"source": "a calculated one from the Open Quantum Materials Database", "space_group": "P2_1/m", "cell": {"a": 8.223, "b": 4.326, "c": 10.27, "beta": 105.49}, "sites": [["Ba", "2e", 0.2218, 0.25, 0.2908], ["Au", "2e", 0.066, 0.25, 0.5932], ["Cr", "2e", 0.6706, 0.25, 0.1466], ["Te", "2e", 0.1123, 0.25, 0.8709], ["Te", "2e", 0.5518, 0.25, 0.8719], ["Te", "2e", 0.711, 0.25, 0.4277]]}}, "notes_on_the_results": {"notes": ["Through its 8 Te, Ba shares faces with 2 Ba and 1 Cr, edges with 4 Ba, 3 Au and 3 Cr, and corners with 6 Au and 6 Cr. Through its 4 Te, Au shares edges with 3 Ba, 2 Au and 2 Cr, and corners with 6 Ba, 2 Au (Au–Te–Au 98°) and 1 Cr. Through its 6 Te, Cr shares a face with 1 Ba, edges with 3 Ba, 2 Au and 4 Cr, and corners with 6 Ba and 1 Au.", "The magnetic order is undecided, since the lowest states are too close to rank with confidence.", "With spin–orbit coupling any gap is at most 0.05 eV.", "Calculated moments can open a gap as narrow as this crystal's in one that is really a metal, as r²SCAN's do in TaSe₂, though a real gap may also be wider."], "on_the_method": {"known_error": "On compounds with a large volume per atom in our tests, it missed measured formation enthalpies by 0.06 eV per atom and volumes by 1.7% on average. Its competing phases and elements may have used any of our builds. Put on one zero, their energies agreed within 0.13 meV per atom in nine of ten, but about one magnetic run in fifty ended in another state."}}, "run_times": {"relaxation_and_ground_state": ["The learned potential PET-OMat, first guess at the structure, which DFT may not use (12 atoms): 9 s on 4 vCPUs (AMD EPYC).", "r²SCAN+rVV10 single point (12 atoms, 30 k-points, spin-polarised): 21 s on 4 vCPUs (AMD EPYC).", "r²SCAN+rVV10 single point, 16 runs (spin-polarised): from 14 s (12 atoms, 140 k-points, light settings) to 74 s (48 atoms, 40 k-points, light settings) on 16 vCPUs (AMD EPYC), summing to 8.3 min.", "r²SCAN+rVV10 relaxation, 2 runs (12 atoms, spin-polarised): 17 s (120 k-points, 2 steps) and 26 s (60 k-points, 8 steps) on 16 vCPUs (AMD EPYC).", "r²SCAN+rVV10 single point with band energies, 3 runs (24 atoms, spin-polarised): from 31 s (48 k-points, bands at 13 k-points) to 2.9 min (144 k-points, bands at 124 k-points) on 16 vCPUs (AMD EPYC), summing to 4.5 min.", "r²SCAN+rVV10+SOC single point with band energies (24 atoms, 48 k-points, bands at 13 k-points): 2.2 min on 16 vCPUs (AMD EPYC).", "Together these used 4.2 vCPU-hours."]}}